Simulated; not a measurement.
{"formula": "Rb3Y3PuS8", "space_group": "R-3m", "property": "band gap", "method": {"name": "HSE06, without phonons or spin–orbit coupling", "program": "dft", "known_error": "We have no test on such magnets, and in our tests on four magnetic dioxides of actinides HSE06 missed the measured gap by 0.3 eV on average."}, "notes": ["The least direct gap is taken within one spin.", "Spin–orbit coupling, which is left out, splits a partly filled f shell, and may change this gap markedly.", "Coordinates of k are in the reciprocal axes of the conventional cell.", "The remaining notes are on the crystal's structure and ground state.", "A partly filled 5f shell has several states in r²SCAN, and a calculation can end in one that is up to 0.1 eV per atom above the lowest, with another gap and another ranking of the magnetic orders.", "r²SCAN puts the filled 5f levels of plutonium too high and the empty ones too low, so the real gap may be much wider than r²SCAN's.", "r²SCAN+rVV10 can choose the wrong magnetic order, or give one to a crystal that really has none."], "caution": "The crystal's structure or ground state is in some doubt; see the notes after the results.", "structure": {"cell": {"a": 8.03, "c": 23.124}, "sites": [["Rb", "9d", 0.5, 0, 0.5], ["Y", "9e", 0.5, 0, 0], ["Pu", "3a", 0, 0, 0], ["S", "6c", 0, 0, 0.2692], ["S", "18h", 0.1641, 0.8359, 0.0629]], "relaxed_in": "r²SCAN+rVV10", "starting_structure": "a calculated one from the Alexandria database"}, "values": {"band_gap_eV": 2.01, "gap_type": "indirect", "valence_top_at": "Γ", "conduction_bottom_at": "zone-boundary point k = (0, 0.5, 1)", "least_direct_gap_eV": 2.15, "least_direct_gap_at": "zone-boundary point k = (0, 0, 1.5)", "band_gap_with_spin_orbit_eV": null}, "ground_state": {"method": "r²SCAN+rVV10", "program": "dft", "energy_above_hull_meV_per_atom": 16, "band_gap_eV": 0.85, "band_gap_with_spin_orbit_eV": 0.65, "magnetic_order": "ferromagnetic", "kind_of_order_is_decided_in_this_method": false}, "notes_on_the_results": {"notes": ["Both edges belong to the majority spin.", "HSE06 with spin–orbit coupling isn't set up here for magnets. The change that the coupling makes in r²SCAN+rVV10 would leave a gap of 1.81 eV, but what it does to this partly filled shell there needn't hold in HSE06.", "The remaining notes are on the crystal's structure and ground state.", "The ground state's moments on plutonium are the spins alone, without the orbital moments that spin–orbit coupling brings. The real moments on plutonium, and their order, may be quite different, or they may vanish.", "The magnetic order is undecided, since the lowest states are too close to rank with confidence.", "The gap depends on the order: in r²SCAN+rVV10 and on the same k-points, another state, with opposed spins and no net moment, has a gap that is 0.14 eV wider.", "A run with spin–orbit coupling can settle in several states, so it was started both afresh and from the saved density of a run without the coupling. The start from the density gives the values with the coupling, since it ended 36 meV per Pu atom below the fresh start, which had a gap of 0.95 eV. These starts can't rule out a still lower state. Each run that read the density was on the DFT code, and its time includes a repeat of the run that saved it."]}, "run_times": {"this_property": ["HSE06 single point with band energies, 2 runs (15 atoms, 16 k-points, bands at 4 k-points, spin-polarised): 12 min each on 16 vCPUs (Intel Xeon).", "PBEsol+U single point, 3 runs (15 atoms, 9 k-points, spin-polarised): 27 s to 2.1 min each on 4 vCPUs (Intel Xeon), summing to 3.7 min.", "PBEsol+U search for the lowest filling of the orbitals (15 atoms, 9 k-points, spin-polarised, light settings): 2.1 min on 4 vCPUs (Intel Xeon).", "Together these used 6.8 vCPU-hours."]}}